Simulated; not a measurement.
{"material": "TiAl on AlAs(001)", "family": "semiconductors under one contact", "design": {"semiconductor": "AlAs", "face": "(001)", "contact": "TiAl"}, "name": "TiAl on AlAs(001)", "semiconductor": "AlAs", "semiconductor_face": "(001)", "contact": "TiAl", "contact_structure": "L1₀", "contact_space_group": "P4/mmm", "spin": "none, so any magnetic order is left out", "terminating_element": null, "segregated_element": null, "method": "Periodic cells of alternating semiconductor and contact, each with two interfaces and its own orientation of the contact, which takes the strain. The learned potential PET-MAD chose each cell's endings and arrangement. Our DFT code then relaxed all but the semiconductor's middle in r²SCAN (PAW, 480 eV). A barrier joins r²SCAN's Fermi level to the bulk's HSE06 band edges through the electrostatic potential in that middle, with spin–orbit coupling in the valence edge. It and the interface energy are means of the cell's two interfaces. The interface energy is against the bulk semiconductor and the strained contact, whose strain energy is the learned potential's, at the chemical potentials given, which are in the middle of any range that is left free, and against the pure element for any added atoms. That with no reservoir has each cell at the potentials that favour it least, of those that the two crystals allow. A relaxation has settled once its forces are under 0.12 eV/Å and the next step promises under 0.03 eV, or once they are under 0.35 eV/Å and two steps have gained under 0.03 eV.", "check_against_measurements": {"summary": "The calculated electron barriers were compared with 84 published values, for cleanly laid metals and a few silicides on 16 semiconductors, and their difference between two semiconductors under one contact was 0.42 eV off (root mean square), or 0.38 eV without two partly finished cases. Diamond, SiC, GaN and ZnO were then set aside, as their barriers had been 0.6 to 1.2 eV off in separate checks of changing the contact, and on the other eleven it was 0.30 eV off, against 0.58 eV for predicting none, with barriers that were 0.16 eV too low on average, and nearly 0.4 eV on ZnS, ZnTe and CdTe. The difference between two contacts on one III–V crystal was worse than predicting none, and so was that between two nitrides or other such compounds on Si or Ge. On Ge, counting a later comparison, six of the seven contacts that were calculated under 0.35 eV measure 0.49 to 0.60. The ordered alloys, InAs, GaSb, AlSb, AlP, BP, BAs, BeTe, CdSe, the polar faces of CdS, compound contacts on any of these but Si and Ge, hole barriers, interface energies and the effect of changing the face are unchecked.", "properties": {"electron barrier": {"bar": "missed, with an error in a change of 0.42 eV, against a bar of 0.40 and 1.50 for predicting no change, once two partly finished cases are counted", "least_change_taken_as_resolved": "0.45 eV"}}, "failed": {"a barrier's change between two contacts on one III–V crystal": "an error in a change of 0.22 eV, against a bar of 0.40 and 0.17 for predicting no change", "a barrier's change between two nitrides or other such compounds on Si or Ge": "an error in a change of 0.36 eV, against a bar of 0.40 and 0.26 for predicting no change"}}, "notes": ["arsenic's chemical potential is against its layers as r²SCAN relaxed them, which lie much further apart than in grey arsenic", "every interface is clean and at 0 K; the search lets the outer 3 to 4 Å of each crystal mix, which for a reactive metal can take up most or all of the contact, as that may be only 11 Å thick", "the search is short and can miss the lowest arrangement, and the barriers have no image lowering or band bending", "the k-mesh is shifted to leave out the zone's centre, so states at a band's very edge aren't sampled; a negative barrier means that the Fermi level lies in the band, and its size is rough", "VASP supplied the band edges' small steps from the k-mesh to the true extrema, and the spin–orbit shift"], "electron_barrier_eV": 0.57, "hole_barrier_eV": 1.42, "hse06_band_gap_eV": 1.99, "interface_energy_J_per_m2": 0.64, "interface_energy_with_no_reservoir_J_per_m2": 1.09, "values_are": "means over the cells", "cells_without_a_result": 0, "barrier_standard_error_eV": 0.16, "barrier_standard_error_is": "from these cells' scatter", "chemical_potentials_against_the_elements_eV": {"Al": -0.45, "As": -0.8, "Ti": -0.45}, "cells": [{"contact_face": "(001)", "contact_strains_percent": [1.0, 1.0], "area_angstrom2": 64.4, "formula": "Al56As36Ti32", "electron_barrier_eV": 0.73, "hole_barrier_eV": 1.26, "interface_energy_J_per_m2": 0.56, "k_mesh": [4, 4, 1], "largest_force_eV_per_angstrom": 0.036, "relaxation_settled": true, "thickest_mixed_layer_angstrom": 0.0, "contact_atoms": 56, "contact_atoms_over_3.6_angstrom_from_the_semiconductors": 40, "structure_from_the_learned_potential": {"lattice_angstrom": [[8.028, 0.0, 0.0], [0.0, 8.028, 0.0], [2.011, -1.997, 38.335]], "species": ["Al", "Al", "Al", "Al", "Al", "Al", "Al", "Al", "Ti", "Ti", "Ti", "Ti", "Ti", "Ti", "Ti", "Ti", "As", "As", "As", "As", "Al", "Al", "Al", "Al", "As", "As", "As", "As", "Al", "Al", "Al", "Al", "As", "As", "As", "As", "Al", "Al", "Al", "Al", "As", "As", "As", "As", "Al", "Al", "Al", "Al", "As", "As", "As", "As", "Al", "Al", "Al", "Al", "As", "As", "As", "As", "Al", "Al", "Al", "Al", "As", "As", "As", "As", "Al", "Al", "Al", "Al", "As", "As", "As", "As", "Al", "Al", "Al", "Al", "As", "As", "As", "As", "Ti", "Ti", "Ti", "Ti", "Ti", "Ti", "Ti", "Ti", "Al", "Al", "Al", "Al", "Al", "Al", "Al", "Al", "Ti", "Ti", "Ti", "Ti", "Ti", "Ti", "Ti", "Ti", "Al", "Al", "Al", "Al", "Al", "Al", "Al", "Al", "Ti", "Ti", "Ti", "Ti", "Ti", "Ti", "Ti", "Ti"], "cartesian_positions_angstrom": [[4.013, 6.01, -15.14], [4.013, 1.996, -15.14], [8.027, 1.996, -15.14], [8.027, 6.01, -15.14], [6.021, 8.016, -15.112], [2.007, 4.003, -15.112], [6.021, 4.003, -15.112], [2.007, 8.016, -15.112], [4.015, 8.015, -13.163], [4.015, 4.002, -13.163], [0.001, 4.001, -13.162], [0.001, 8.015, -13.162], [6.02, 1.995, -13.129], [6.02, 6.009, -13.129], [2.008, 1.995, -13.129], [2.008, 6.009, -13.129], [8.028, 1.993, -11.401], [8.028, 6.006, -11.401], [4.014, 6.007, -11.4], [4.014, 1.994, -11.4], [6.021, 6.022, -9.924], [2.007, 6.022, -9.924], [2.007, 2.008, -9.923], [6.021, 2.008, -9.923], [2.005, 8.028, -8.534], [2.005, 4.015, -8.534], [6.019, 8.028, -8.534], [6.019, 4.015, -8.534], [4.011, 0.0, -7.102], [8.025, 0.0, -7.102], [8.025, 4.014, -7.102], [4.011, 4.014, -7.102], [4.014, 6.02, -5.69], [4.014, 2.006, -5.69], [8.027, 6.02, -5.69], [8.027, 2.006, -5.689], [6.021, 2.007, -4.257], [6.021, 6.021, -4.257], [2.007, 2.007, -4.257], [2.007, 6.021, -4.257], [6.021, 4.014, -2.838], [6.021, 0.0, -2.838], [2.007, 4.014, -2.838], [2.007, 0.0, -2.838], [0.0, 0.0, -1.419], [0.0, 4.014, -1.419], [4.014, 0.0, -1.419], [4.014, 4.014, -1.419], [0.0, 2.007, 0.0], [0.0, 6.021, 0.0], [4.014, 2.007, 0.0], [4.014, 6.021, 0.0], [2.007, 6.021, 1.419], [2.007, 2.007, 1.419], [6.021, 6.021, 1.419], [6.021, 2.007, 1.419], [2.007, 0.0, 2.838], [2.007, 4.014, 2.838], [6.021, 0.0, 2.838], [6.021, 4.014, 2.838], [4.014, 4.014, 4.257], [4.014, 0.0, 4.257], [8.028, 4.014, 4.257], [8.028, 0.0, 4.257], [4.014, 6.02, 5.69], [4.015, 2.007, 5.69], [8.028, 6.02, 5.69], [8.028, 2.007, 5.69], [2.008, 6.021, 7.101], [2.008, 2.007, 7.101], [6.022, 6.021, 7.102], [6.022, 2.007, 7.102], [6.022, 4.014, 8.534], [2.008, 4.014, 8.534], [6.022, 8.028, 8.534], [2.008, 8.028, 8.534], [0.002, 0.002, 9.922], [4.015, 4.015, 9.922], [0.002, 4.015, 9.922], [4.015, 0.002, 9.922], [0.005, 6.021, 11.399], [4.019, 6.021, 11.399], [0.005, 2.007, 11.399], [4.018, 2.007, 11.399], [4.018, 8.027, 13.127], [0.004, 8.027, 13.127], [0.004, 4.015, 13.127], [4.018, 4.014, 13.127], [6.024, 6.02, 13.161], [2.009, 2.007, 13.16], [6.023, 2.007, 13.16], [2.01, 6.021, 13.161], [6.025, 8.027, 15.11], [2.011, 4.013, 15.11], [2.011, 8.027, 15.11], [6.025, 4.013, 15.11], [4.017, 2.007, 15.136], [4.017, 6.021, 15.136], [0.004, 2.007, 15.136], [0.004, 6.021, 15.136], [0.005, 4.012, 17.15], [6.026, 2.005, 17.146], [0.005, 8.026, 17.15], [6.026, 6.018, 17.146], [4.019, 4.012, 17.15], [2.012, 2.005, 17.146], [4.019, 8.026, 17.15], [2.012, 6.018, 17.146], [2.011, 4.012, 19.165], [0.004, 2.006, 19.166], [2.011, 8.026, 19.165], [0.004, 6.019, 19.166], [6.025, 4.012, 19.165], [4.018, 2.006, 19.166], [6.025, 8.026, 19.165], [4.018, 6.019, 19.166], [0.005, 4.011, 21.182], [6.026, 2.004, 21.187], [0.005, 8.024, 21.182], [6.026, 6.018, 21.187], [4.019, 4.011, 21.182], [2.012, 2.004, 21.187], [4.019, 8.024, 21.182], [2.012, 6.018, 21.187]]}, "structure_relaxed_in_r2scan": {"lattice_angstrom": [[8.028, 0.0, 0.0], [0.0, 8.028, 0.0], [2.013, -1.998, 38.273]], "species": ["Al", "Al", "Al", "Al", "Al", "Al", "Al", "Al", "Ti", "Ti", "Ti", "Ti", "Ti", "Ti", "Ti", "Ti", "As", "As", "As", "As", "Al", "Al", "Al", "Al", "As", "As", "As", "As", "Al", "Al", "Al", "Al", "As", "As", "As", "As", "Al", "Al", "Al", "Al", "As", "As", "As", "As", "Al", "Al", "Al", "Al", "As", "As", "As", "As", "Al", "Al", "Al", "Al", "As", "As", "As", "As", "Al", "Al", "Al", "Al", "As", "As", "As", "As", "Al", "Al", "Al", "Al", "As", "As", "As", "As", "Al", "Al", "Al", "Al", "As", "As", "As", "As", "Ti", "Ti", "Ti", "Ti", "Ti", "Ti", "Ti", "Ti", "Al", "Al", "Al", "Al", "Al", "Al", "Al", "Al", "Ti", "Ti", "Ti", "Ti", "Ti", "Ti", "Ti", "Ti", "Al", "Al", "Al", "Al", "Al", "Al", "Al", "Al", "Ti", "Ti", "Ti", "Ti", "Ti", "Ti", "Ti", "Ti"], "cartesian_positions_angstrom": [[4.013, 6.012, -15.126], [4.014, 1.998, -15.126], [8.027, 1.998, -15.126], [8.027, 6.011, -15.126], [6.02, 8.018, -15.101], [2.007, 4.005, -15.101], [6.02, 4.005, -15.101], [2.007, 8.018, -15.101], [4.014, 8.018, -13.169], [4.014, 4.005, -13.169], [-0.0, 4.004, -13.169], [-0.0, 8.018, -13.169], [6.02, 1.998, -13.152], [6.02, 6.012, -13.152], [2.007, 1.998, -13.152], [2.007, 6.012, -13.152], [8.027, 1.997, -11.386], [8.027, 6.01, -11.386], [4.013, 6.011, -11.386], [4.013, 1.997, -11.386], [6.02, 6.019, -9.94], [2.007, 6.019, -9.94], [2.007, 2.005, -9.94], [6.02, 2.005, -9.94], [2.007, 8.026, -8.526], [2.007, 4.012, -8.526], [6.021, 8.026, -8.526], [6.021, 4.012, -8.526], [4.014, -0.001, -7.105], [8.027, -0.001, -7.105], [8.027, 4.012, -7.105], [4.014, 4.012, -7.105], [4.014, 6.02, -5.68], [4.014, 2.006, -5.68], [8.028, 6.02, -5.68], [8.028, 2.006, -5.68], [6.021, 2.007, -4.257], [6.021, 6.021, -4.257], [2.007, 2.007, -4.257], [2.007, 6.021, -4.257], [6.021, 4.014, -2.838], [6.021, 0.0, -2.838], [2.007, 4.014, -2.838], [2.007, 0.0, -2.838], [0.0, 0.0, -1.419], [0.0, 4.014, -1.419], [4.014, 0.0, -1.419], [4.014, 4.014, -1.419], [0.0, 2.007, 0.0], [0.0, 6.021, 0.0], [4.014, 2.007, 0.0], [4.014, 6.021, 0.0], [2.007, 6.021, 1.419], [2.007, 2.007, 1.419], [6.021, 6.021, 1.419], [6.021, 2.007, 1.419], [2.007, 0.0, 2.838], [2.007, 4.014, 2.838], [6.021, 0.0, 2.838], [6.021, 4.014, 2.838], [4.014, 4.014, 4.257], [4.014, 0.0, 4.257], [8.028, 4.014, 4.257], [8.028, 0.0, 4.257], [4.015, 6.021, 5.682], [4.015, 2.007, 5.682], [8.029, 6.021, 5.682], [8.029, 2.007, 5.682], [2.008, 6.021, 7.11], [2.008, 2.007, 7.11], [6.022, 6.021, 7.11], [6.022, 2.007, 7.11], [6.023, 4.014, 8.534], [2.009, 4.014, 8.534], [6.023, 8.028, 8.534], [2.009, 8.028, 8.534], [0.002, 0.0, 9.95], [4.016, 4.014, 9.95], [0.002, 4.014, 9.95], [4.016, 0.0, 9.95], [0.006, 6.02, 11.398], [4.02, 6.02, 11.398], [0.006, 2.007, 11.398], [4.02, 2.007, 11.398], [4.019, 8.027, 13.164], [0.006, 8.027, 13.164], [0.005, 4.013, 13.165], [4.019, 4.013, 13.165], [6.026, 6.02, 13.182], [2.012, 2.006, 13.182], [6.026, 2.007, 13.182], [2.012, 6.02, 13.182], [6.026, 8.027, 15.117], [2.013, 4.013, 15.117], [2.013, 8.027, 15.117], [6.026, 4.013, 15.117], [4.019, 2.006, 15.142], [4.019, 6.02, 15.142], [0.006, 2.006, 15.142], [0.006, 6.02, 15.142], [0.006, 4.013, 17.128], [6.026, 2.006, 17.131], [0.006, 8.027, 17.128], [6.026, 6.02, 17.131], [4.019, 4.013, 17.128], [2.013, 2.006, 17.131], [4.02, 8.027, 17.128], [2.013, 6.02, 17.131], [2.013, 4.013, 19.151], [0.006, 2.006, 19.144], [2.013, 8.027, 19.151], [0.006, 6.02, 19.144], [6.026, 4.013, 19.151], [4.02, 2.006, 19.144], [6.026, 8.027, 19.151], [4.02, 6.02, 19.144], [0.006, 4.013, 21.166], [6.026, 2.006, 21.162], [0.006, 8.027, 21.166], [6.026, 6.02, 21.162], [4.02, 4.013, 21.166], [2.013, 2.006, 21.162], [4.02, 8.027, 21.166], [2.013, 6.02, 21.162]]}}, {"contact_face": "(100)", "contact_strains_percent": [1.0, -1.3], "area_angstrom2": 64.4, "formula": "Al60As36Ti28", "electron_barrier_eV": 0.41, "hole_barrier_eV": 1.58, "interface_energy_J_per_m2": 0.72, "rough_electron_barriers_at_the_semiconductors_upper_and_lower_faces_from_the_field_in_its_middle_eV": [0.17, 0.65], "k_mesh": [4, 4, 1], "largest_force_eV_per_angstrom": 0.04, "relaxation_settled": true, "thickest_mixed_layer_angstrom": 0.0, "contact_atoms": 56, "contact_atoms_over_3.6_angstrom_from_the_semiconductors": 40, "structure_from_the_learned_potential": {"lattice_angstrom": [[8.028, 0.0, 0.0], [0.0, 8.028, 0.0], [-3.999, -4.015, 38.277]], "species": ["Al", "Al", "Al", "Al", "Ti", "Ti", "Ti", "Ti", "Al", "Al", "Al", "Al", "Ti", "Ti", "Ti", "Ti", "As", "As", "As", "As", "Al", "Al", "Al", "Al", "As", "As", "As", "As", "Al", "Al", "Al", "Al", "As", "As", "As", "As", "Al", "Al", "Al", "Al", "As", "As", "As", "As", "Al", "Al", "Al", "Al", "As", "As", "As", "As", "Al", "Al", "Al", "Al", "As", "As", "As", "As", "Al", "Al", "Al", "Al", "As", "As", "As", "As", "Al", "Al", "Al", "Al", "As", "As", "As", "As", "Al", "Al", "Al", "Al", "As", "As", "As", "As", "Ti", "Ti", "Ti", "Ti", "Al", "Al", "Al", "Al", "Ti", "Ti", "Ti", "Ti", "Al", "Al", "Al", "Al", "Al", "Al", "Al", "Al", "Ti", "Ti", "Ti", "Ti", "Al", "Al", "Al", "Al", "Ti", "Ti", "Ti", "Ti", "Al", "Al", "Al", "Al", "Ti", "Ti", "Ti", "Ti"], "cartesian_positions_angstrom": [[4.012, 6.017, -15.227], [4.012, 2.003, -15.227], [8.025, 2.003, -15.227], [8.025, 6.017, -15.227], [2.007, 8.026, -15.164], [6.02, 4.012, -15.164], [2.007, 4.012, -15.164], [6.02, 8.026, -15.164], [2.005, 6.019, -13.32], [2.005, 2.005, -13.32], [6.019, 2.005, -13.32], [6.019, 6.018, -13.32], [4.015, 8.025, -13.166], [8.029, 4.011, -13.166], [4.015, 4.011, -13.166], [8.029, 8.025, -13.166], [4.011, 6.017, -11.435], [8.025, 2.003, -11.435], [8.025, 6.017, -11.435], [4.012, 2.003, -11.435], [2.005, 6.019, -9.936], [6.018, 2.005, -9.936], [6.018, 6.019, -9.936], [2.005, 2.005, -9.936], [2.005, 8.026, -8.532], [6.019, 8.026, -8.532], [6.019, 4.012, -8.532], [2.005, 4.013, -8.532], [8.025, 4.014, -7.102], [8.025, 0.001, -7.102], [4.012, 4.014, -7.102], [4.012, 0.001, -7.102], [4.014, 6.02, -5.689], [4.014, 2.007, -5.688], [8.027, 6.021, -5.689], [8.028, 2.007, -5.688], [6.021, 2.007, -4.257], [6.021, 6.021, -4.257], [2.007, 2.007, -4.257], [2.007, 6.021, -4.257], [6.021, 4.014, -2.838], [6.021, 0.0, -2.838], [2.007, 4.014, -2.838], [2.007, 0.0, -2.838], [0.0, 0.0, -1.419], [0.0, 4.014, -1.419], [4.014, 0.0, -1.419], [4.014, 4.014, -1.419], [0.0, 2.007, 0.0], [0.0, 6.021, 0.0], [4.014, 2.007, 0.0], [4.014, 6.021, 0.0], [2.007, 6.021, 1.419], [2.007, 2.007, 1.419], [6.021, 6.021, 1.419], [6.021, 2.007, 1.419], [2.007, 0.0, 2.838], [2.007, 4.014, 2.838], [6.021, 0.0, 2.838], [6.021, 4.014, 2.838], [4.014, 4.014, 4.257], [4.014, 0.0, 4.257], [8.028, 4.014, 4.257], [8.028, 0.0, 4.257], [4.014, 6.02, 5.699], [4.014, 2.007, 5.699], [8.028, 6.02, 5.699], [8.028, 2.007, 5.699], [2.007, 6.02, 7.094], [6.021, 6.02, 7.094], [6.021, 2.006, 7.094], [2.008, 2.007, 7.094], [2.007, 8.027, 8.542], [2.007, 4.013, 8.542], [6.021, 8.027, 8.542], [6.021, 4.013, 8.542], [4.013, 4.014, 9.924], [4.013, 8.028, 9.924], [-0.0, 4.014, 9.925], [-0.0, 8.028, 9.925], [4.029, 6.02, 11.396], [0.015, 6.02, 11.397], [4.029, 2.006, 11.396], [0.015, 2.006, 11.397], [4.022, 8.02, 13.13], [4.022, 4.006, 13.13], [0.008, 8.02, 13.13], [0.008, 4.006, 13.13], [6.03, 6.014, 13.166], [2.017, 6.014, 13.166], [2.017, 2.001, 13.166], [6.03, 2.001, 13.166], [6.03, 4.007, 15.082], [2.017, 4.007, 15.082], [6.03, 8.021, 15.082], [2.017, 8.021, 15.082], [4.023, 2.0, 15.139], [0.009, 6.014, 15.139], [4.023, 6.014, 15.139], [0.009, 2.0, 15.139], [2.017, 2.0, 17.099], [2.017, 6.014, 17.099], [6.031, 2.0, 17.099], [6.031, 6.014, 17.099], [0.012, 4.008, 17.113], [0.012, 8.022, 17.113], [4.025, 4.008, 17.113], [4.025, 8.022, 17.113], [0.012, 2.001, 19.092], [0.012, 6.014, 19.092], [4.026, 2.001, 19.092], [4.026, 6.014, 19.092], [6.034, 4.008, 19.094], [6.034, 8.022, 19.094], [2.02, 4.008, 19.094], [2.02, 8.022, 19.094], [6.033, 2.001, 21.094], [6.033, 6.015, 21.094], [2.019, 2.001, 21.094], [2.019, 6.015, 21.094], [4.028, 4.009, 21.072], [4.028, 8.023, 21.072], [0.014, 4.009, 21.072], [0.014, 8.023, 21.072]]}, "structure_relaxed_in_r2scan": {"lattice_angstrom": [[8.028, 0.0, 0.0], [0.0, 8.028, 0.0], [-4.001, -4.019, 38.264]], "species": ["Al", "Al", "Al", "Al", "Ti", "Ti", "Ti", "Ti", "Al", "Al", "Al", "Al", "Ti", "Ti", "Ti", "Ti", "As", "As", "As", "As", "Al", "Al", "Al", "Al", "As", "As", "As", "As", "Al", "Al", "Al", "Al", "As", "As", "As", "As", "Al", "Al", "Al", "Al", "As", "As", "As", "As", "Al", "Al", "Al", "Al", "As", "As", "As", "As", "Al", "Al", "Al", "Al", "As", "As", "As", "As", "Al", "Al", "Al", "Al", "As", "As", "As", "As", "Al", "Al", "Al", "Al", "As", "As", "As", "As", "Al", "Al", "Al", "Al", "As", "As", "As", "As", "Ti", "Ti", "Ti", "Ti", "Al", "Al", "Al", "Al", "Ti", "Ti", "Ti", "Ti", "Al", "Al", "Al", "Al", "Al", "Al", "Al", "Al", "Ti", "Ti", "Ti", "Ti", "Al", "Al", "Al", "Al", "Ti", "Ti", "Ti", "Ti", "Al", "Al", "Al", "Al", "Ti", "Ti", "Ti", "Ti"], "cartesian_positions_angstrom": [[4.014, 6.021, -15.234], [4.014, 2.007, -15.234], [8.027, 2.007, -15.234], [8.027, 6.021, -15.234], [2.007, 8.028, -15.187], [6.021, 4.014, -15.187], [2.007, 4.014, -15.187], [6.021, 8.028, -15.187], [2.007, 6.021, -13.349], [2.007, 2.007, -13.349], [6.021, 2.007, -13.349], [6.021, 6.021, -13.349], [4.014, 8.028, -13.198], [8.028, 4.014, -13.198], [4.014, 4.014, -13.198], [8.028, 8.028, -13.198], [4.014, 6.021, -11.423], [8.027, 2.007, -11.423], [8.027, 6.021, -11.423], [4.014, 2.007, -11.423], [2.007, 6.021, -9.944], [6.02, 2.007, -9.944], [6.02, 6.021, -9.944], [2.007, 2.007, -9.944], [2.006, 8.028, -8.518], [6.02, 8.028, -8.518], [6.02, 4.014, -8.518], [2.006, 4.014, -8.518], [8.027, 4.014, -7.102], [8.027, 0.0, -7.101], [4.013, 4.014, -7.102], [4.013, 0.0, -7.102], [4.014, 6.021, -5.673], [4.014, 2.007, -5.673], [8.027, 6.021, -5.673], [8.027, 2.007, -5.673], [6.021, 2.007, -4.257], [6.021, 6.021, -4.257], [2.007, 2.007, -4.257], [2.007, 6.021, -4.257], [6.021, 4.014, -2.838], [6.021, 0.0, -2.838], [2.007, 4.014, -2.838], [2.007, 0.0, -2.838], [0.0, 0.0, -1.419], [0.0, 4.014, -1.419], [4.014, 0.0, -1.419], [4.014, 4.014, -1.419], [0.0, 2.007, 0.0], [0.0, 6.021, 0.0], [4.014, 2.007, 0.0], [4.014, 6.021, 0.0], [2.007, 6.021, 1.419], [2.007, 2.007, 1.419], [6.021, 6.021, 1.419], [6.021, 2.007, 1.419], [2.007, 0.0, 2.838], [2.007, 4.014, 2.838], [6.021, 0.0, 2.838], [6.021, 4.014, 2.838], [4.014, 4.014, 4.257], [4.014, 0.0, 4.257], [8.028, 4.014, 4.257], [8.028, 0.0, 4.257], [4.015, 6.02, 5.687], [4.015, 2.007, 5.687], [8.029, 6.02, 5.687], [8.029, 2.007, 5.687], [2.009, 6.02, 7.11], [6.022, 6.02, 7.11], [6.022, 2.006, 7.11], [2.009, 2.006, 7.11], [2.009, 8.026, 8.538], [2.009, 4.012, 8.538], [6.023, 8.026, 8.538], [6.023, 4.012, 8.538], [4.016, 4.011, 9.948], [4.016, 8.025, 9.948], [0.002, 4.011, 9.948], [0.002, 8.025, 9.948], [4.026, 6.018, 11.374], [0.012, 6.018, 11.374], [4.026, 2.004, 11.374], [0.012, 2.004, 11.374], [4.024, 8.024, 13.148], [4.024, 4.01, 13.148], [0.01, 8.024, 13.148], [0.01, 4.01, 13.148], [6.032, 6.016, 13.176], [2.018, 6.016, 13.176], [2.018, 2.003, 13.176], [6.032, 2.003, 13.176], [6.032, 4.009, 15.092], [2.018, 4.009, 15.092], [6.032, 8.023, 15.092], [2.018, 8.023, 15.092], [4.025, 2.002, 15.134], [0.011, 6.016, 15.134], [4.025, 6.016, 15.134], [0.011, 2.002, 15.134], [2.018, 2.002, 17.103], [2.018, 6.016, 17.103], [6.032, 2.002, 17.103], [6.032, 6.016, 17.103], [0.012, 4.009, 17.095], [0.012, 8.023, 17.095], [4.025, 4.009, 17.095], [4.025, 8.023, 17.095], [0.012, 2.002, 19.082], [0.012, 6.016, 19.082], [4.026, 2.002, 19.082], [4.026, 6.016, 19.082], [6.033, 4.009, 19.082], [6.033, 8.023, 19.082], [2.019, 4.009, 19.082], [2.019, 8.023, 19.082], [6.033, 2.002, 21.068], [6.033, 6.016, 21.068], [2.019, 2.002, 21.068], [2.019, 6.016, 21.068], [4.026, 4.009, 21.066], [4.026, 8.023, 21.066], [0.012, 4.009, 21.066], [0.012, 8.023, 21.066]]}}], "notes_on_the_results": {"notes": ["the search could add or remove atoms at the chemical potentials given, as if from a reservoir, and the interface energy includes what that gained; had the two crystals been their only source, with pure elements left over, the same cells would give 1.09 J/m², or less if those elements reacted in turn"]}, "run_times": ["structure search with the learned potential PET-MAD, 6 runs (89 to 148 atoms): 526 to 1,043 s each on 16 vCPUs (AMD EPYC).", "r²SCAN relaxation in our DFT code, 2 runs (124 atoms): 79 to 88 s each on 16 vCPUs (AMD EPYC).", "r²SCAN single point in our DFT code (124 atoms): 413 s on 16 vCPUs (AMD EPYC).", "r²SCAN single point in our DFT code (124 atoms): 144 s on 16 vCPUs (AMD EPYC)."]}